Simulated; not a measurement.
{"material": "amorphous SiO₂/largely crystalline HfO₂ with an oxide layer of 75% La and 25% B", "family": "dipole layers between amorphous silica and largely crystalline hafnia", "design": {"dopant": "B", "codopant": "La", "share": 75}, "added_cations_1e14_per_cm2": {"B": 1.81, "La": 5.44}, "method": "Learned potentials made this structure. NEP89 quenched the two films, and PET-MAD relaxed them, and then, with every mass set to 25 u, melted the middle of the stack at 5000 K, held it at 3200 K for 4.5 ps, cooled it to 1400 K in 9 ps and then to 100 K, and relaxed it. r²SCAN at 500 eV (PAW, Γ point, dipole correction) then relaxed it for up to 12 steps, towards 0.12 eV/Å. Atoms tagged 0 stayed where the potentials put them, and those tagged 2 moved as one body. The undoped stacks' and crystalline oxides' values were calculated beforehand in the DFT code, with the same PAW files. A threshold shift is the vacuum step of a blank, which is the same stack with a layer of HfO₂, less this stack's.", "check_against_measurements": "This method missed its check: for six elements, differences between mean shifts were 0.32 V off, where 0.25 was allowed and predicting no change gives 0.44. That supports a large change's direction, and not its size. The other quantities are unchecked.", "limits": "There is no silicon channel, gate metal or fixed charge, and the layer was put at the interface by hand. The potentials have no explicit long-range electrostatics. PET-MAD's energies favour large dipoles more than r²SCAN's do, so it probably exaggerates differences between layers. The slab's free faces can set its gap. The melt's height is fixed by an assumed volume for each oxide, which the added thickness mostly repeats.", "note": "This is one small glass. Its step scatters from glass to glass by 0.6 to 1.2 V, depending on the layer, so only the mean of many is a prediction. A state's shares are as the DFT code divides it among the atoms, and another division would give other shares.", "zero_of_the_shifts": "The blank only adds HfO₂ to HfO₂, which should shift nothing, yet its vacuum step lies 0.26 ± 0.05 V from that of the stack with no layer, for an unknown cause. So the zero of these shifts is unsure by about that much, and those from the blank were mostly more negative than the measured ones.", "threshold_shift_of_all_cells_V": {"mean": -0.609, "standard_error": 0.068, "cells": 127, "mean_from_the_stack_with_no_layer": -0.345}, "r2SCAN": {"vacuum_step_hafnia_less_silica_eV": -2.346, "slab_gap_eV": 3.513, "highest_filled_state_shares": {"O": 0.95, "Si": 0.03, "Hf": 0.0, "La": 0.02, "B": 0.0}, "lowest_empty_state_shares": {"O": 0.46, "Si": 0.0, "Hf": 0.52, "La": 0.02, "B": 0.0}, "threshold_shift_V": 0.488, "largest_force_left_eV_per_angstrom": 0.112, "dopants": {"B": {"effective_coordination_number": 3.49, "oxygen_bond_angstrom": 1.419, "share_of_its_oxygens_on_Si": 0.0, "share_of_its_oxygens_on_Hf": 0.86}, "La": {"effective_coordination_number": 5.71, "oxygen_bond_angstrom": 2.452, "share_of_its_oxygens_on_Si": 0.23, "share_of_its_oxygens_on_Hf": 0.84}}, "Si_O_Si_bridges": 44, "oxygens_on_one_Si": 9, "O_O_bonds": 0}, "structure_from_the_learned_potentials": {"cell_angstrom": [10.5, 10.5, 29.0], "elements": "O O Si O Si O O O O O Si Si O O O O O O O Si O O Si O O O O O Si O O O O Si O Si O Si O O Si O O O Si O O O Si O Si Si Si Si Si O O O O O O O O O Si Si Si Si O Si O Si Hf O O O Hf Hf O O O O O O Hf Hf O O O O O O O O O O O O O O O Hf Hf O O Hf Hf O O Hf Hf O O O Hf O O Hf Hf Hf O Hf O O O O O Hf O O Hf Hf O Hf O O O O Hf Hf O O Hf Hf O O O O O O O La O B B La La La O La O O O La", "tags": "00010011011110000011101100110101000001010110010010111111110011111000000011221221212122212111122122222211211112222122112211212112221121111212111211111111111111111111", "positions_angstrom": [[3.497, 2.172, 6.245], [4.709, 10.22, 8.572], [0.591, 2.062, 8.606], [7.388, 2.548, 9.037], [2.102, 1.363, 6.255], [1.678, 7.81, 5.147], [0.849, 2.064, 10.209], [1.055, 2.713, 12.568], [9.574, 1.588, 8.263], [8.323, 0.786, 10.67], [6.879, 3.921, 9.631], [8.629, 5.663, 11.485], [5.597, 3.824, 10.611], [1.025, 2.388, 5.589], [9.637, 4.157, 6.338], [4.038, 8.484, 5.799], [7.383, 0.137, 8.214], [5.687, 0.768, 6.405], [5.239, 7.84, 10.51], [4.321, 4.484, 11.3], [9.66, 6.492, 10.533], [10.448, 8.305, 8.88], [4.565, 1.034, 9.569], [8.068, 4.46, 10.552], [1.365, 6.654, 7.527], [8.922, 6.267, 7.958], [7.809, 8.048, 9.598], [2.426, 7.849, 9.789], [2.509, 8.99, 5.905], [6.956, 9.335, 11.789], [2.26, 10.498, 5.379], [3.142, 1.282, 10.196], [4.19, 7.248, 8.175], [8.236, 1.189, 9.082], [9.948, 6.637, 5.612], [6.011, 10.142, 7.546], [7.526, 5.428, 5.918], [3.935, 7.196, 9.76], [5.747, 3.474, 6.319], [5.363, 7.135, 14.243], [4.978, 2.168, 6.859], [7.349, 6.691, 11.78], [9.326, 4.976, 12.728], [4.911, 2.234, 8.502], [9.001, 5.64, 6.466], [4.729, 4.972, 12.827], [5.216, 6.1, 6.279], [1.629, 1.094, 7.803], [3.207, 0.2, 13.793], [0.963, 3.523, 7.966], [5.48, 5.527, 14.196], [9.208, 7.286, 9.193], [4.98, 8.603, 14.788], [2.107, 2.001, 11.341], [6.823, 7.976, 10.911], [3.771, 5.718, 10.422], [8.211, 0.78, 15.611], [2.513, 0.777, 12.47], [6.573, 4.87, 8.372], [2.074, 9.091, 7.457], [7.118, 1.226, 13.05], [5.678, 0.904, 10.765], [2.105, 0.044, 15.002], [6.257, 9.548, 14.991], [6.99, 0.458, 11.611], [6.244, 4.941, 6.765], [4.938, 7.596, 6.807], [1.471, 7.997, 8.453], [6.199, 8.6, 7.079], [1.042, 6.544, 5.928], [1.518, 5.007, 5.644], [0.704, 3.779, 6.364], [1.419, 9.218, 19.211], [4.489, 5.464, 20.239], [6.202, 6.493, 22.038], [9.702, 3.97, 21.848], [6.279, 4.522, 19.712], [7.951, 5.378, 22.33], [7.947, 9.257, 23.784], [7.684, 10.34, 20.149], [6.201, 3.969, 21.846], [7.83, 5.888, 20.199], [2.701, 6.492, 22.04], [0.877, 6.128, 17.835], [4.45, 5.379, 22.33], [0.95, 0.13, 22.316], [7.954, 6.818, 23.85], [6.321, 4.948, 17.759], [9.7, 1.25, 22.03], [3.199, 4.837, 18.074], [3.082, 8.011, 18.732], [9.585, 5.192, 15.462], [0.933, 7.504, 20.058], [4.448, 9.258, 23.788], [4.451, 6.817, 23.853], [9.352, 4.6, 18.203], [6.198, 9.221, 21.835], [4.449, 4.004, 23.799], [9.701, 6.495, 22.028], [4.449, 1.562, 23.845], [9.701, 9.224, 21.833], [6.202, 7.968, 23.421], [4.601, 3.798, 17.024], [5.974, 8.348, 18.801], [2.701, 9.219, 21.834], [7.724, 4.533, 16.33], [9.914, 6.219, 19.351], [5.081, 2.878, 18.938], [5.727, 0.416, 17.381], [0.95, 5.378, 22.329], [9.701, 7.966, 23.415], [0.952, 4.004, 23.801], [0.95, 1.562, 23.847], [4.374, 1.263, 14.242], [2.701, 7.967, 23.421], [2.7, 1.245, 22.029], [10.154, 0.802, 16.87], [4.475, 9.511, 18.071], [9.701, 2.711, 23.428], [6.2, 2.711, 23.426], [6.273, 2.883, 16.041], [2.593, 6.104, 19.464], [7.949, 4.004, 23.803], [4.19, 8.532, 16.239], [2.699, 3.968, 21.845], [10.078, 7.6, 15.295], [0.897, 2.735, 15.331], [4.449, 0.129, 22.314], [0.946, 6.817, 23.85], [6.2, 1.245, 22.032], [1.582, 1.191, 16.55], [0.486, 4.264, 16.766], [7.95, 1.562, 23.849], [6.491, 1.236, 19.107], [0.952, 0.453, 20.175], [0.618, 8.95, 17.475], [8.135, 6.728, 16.358], [0.949, 9.257, 23.787], [6.307, 1.084, 14.99], [7.95, 0.132, 22.315], [4.67, 0.298, 19.942], [0.96, 5.033, 20.221], [7.309, 8.302, 20.106], [2.7, 2.711, 23.424], [4.472, 4.934, 15.341], [8.202, 1.389, 17.965], [6.951, 4.97, 14.496], [3.161, 3.388, 11.598], [1.746, 5.232, 15.47], [3.274, 2.458, 16.503], [1.095, 2.741, 18.12], [2.923, 2.121, 19.627], [7.47, 2.894, 19.893], [9.281, 6.549, 15.627], [8.887, 1.526, 16.665], [8.85, 9.142, 16.739], [2.729, 3.541, 14.142], [9.592, 2.941, 13.524], [9.045, 2.937, 16.25], [1.86, 7.434, 16.074], [8.905, 7.999, 18.97], [2.692, 0.158, 18.082], [3.901, 9.211, 13.702], [9.717, 2.435, 19.598]]}, "structure_after_r2SCAN": {"cell_angstrom": [10.5, 10.5, 29.0], "elements": "O O Si O Si O O O O O Si Si O O O O O O O Si O O Si O O O O O Si O O O O Si O Si O Si O O Si O O O Si O O O Si O Si Si Si Si Si O O O O O O O O O Si Si Si Si O Si O Si Hf O O O Hf Hf O O O O O O Hf Hf O O O O O O O O O O O O O O O Hf Hf O O Hf Hf O O Hf Hf O O O Hf O O Hf Hf Hf O Hf O O O O O Hf O O Hf Hf O Hf O O O O Hf Hf O O Hf Hf O O O O O O O La O B B La La La O La O O O La", "tags": "00010011011110000011101100110101000001010110010010111111110011111000000011221221212122212111122122222211211112222122112211212112221121111212111211111111111111111111", "positions_angstrom": [[3.497, 2.172, 6.245], [4.709, 10.22, 8.572], [0.591, 2.062, 8.606], [7.388, 2.545, 9.042], [2.102, 1.363, 6.255], [1.678, 7.81, 5.147], [0.783, 2.029, 10.193], [0.993, 2.688, 12.496], [9.574, 1.588, 8.263], [8.298, 0.78, 10.672], [6.86, 3.912, 9.626], [8.612, 5.669, 11.467], [5.565, 3.798, 10.587], [1.025, 2.388, 5.589], [9.637, 4.157, 6.338], [4.038, 8.484, 5.799], [7.383, 0.137, 8.214], [5.687, 0.768, 6.405], [5.219, 7.784, 10.519], [4.246, 4.443, 11.193], [9.649, 6.476, 10.513], [10.448, 8.305, 8.88], [4.534, 1.03, 9.545], [8.034, 4.438, 10.581], [1.365, 6.654, 7.527], [8.922, 6.267, 7.958], [7.796, 8.042, 9.589], [2.419, 7.852, 9.792], [2.509, 8.99, 5.905], [6.914, 9.332, 11.763], [2.26, 10.498, 5.379], [3.101, 1.262, 10.142], [4.19, 7.248, 8.175], [8.236, 1.189, 9.082], [9.948, 6.637, 5.612], [6.011, 10.142, 7.546], [7.526, 5.428, 5.918], [3.914, 7.18, 9.745], [5.747, 3.474, 6.319], [5.276, 7.134, 14.058], [4.978, 2.168, 6.859], [7.343, 6.693, 11.769], [9.326, 4.992, 12.703], [4.911, 2.234, 8.502], [9.001, 5.64, 6.466], [4.574, 4.968, 12.715], [5.216, 6.1, 6.279], [1.629, 1.094, 7.803], [3.035, 0.135, 13.648], [0.963, 3.523, 7.966], [5.348, 5.528, 14.05], [9.203, 7.291, 9.184], [4.834, 8.577, 14.61], [2.044, 1.955, 11.272], [6.802, 7.964, 10.894], [3.715, 5.667, 10.305], [8.028, 0.751, 15.428], [2.318, 0.662, 12.327], [6.573, 4.87, 8.372], [2.074, 9.091, 7.457], [7.024, 1.258, 12.987], [5.634, 0.9, 10.74], [1.928, -0.018, 14.854], [6.097, 9.538, 14.822], [6.939, 0.45, 11.574], [6.244, 4.941, 6.765], [4.938, 7.596, 6.807], [1.471, 7.997, 8.453], [6.199, 8.6, 7.079], [1.042, 6.544, 5.928], [1.518, 5.007, 5.644], [0.704, 3.779, 6.364], [1.174, 9.235, 18.946], [4.254, 5.486, 19.995], [5.957, 6.498, 21.787], [9.457, 3.975, 21.597], [6.051, 4.535, 19.482], [7.707, 5.382, 22.079], [7.703, 9.262, 23.532], [7.44, 10.36, 19.915], [5.957, 3.973, 21.595], [7.593, 5.916, 19.96], [2.457, 6.497, 21.788], [0.664, 6.181, 17.607], [4.206, 5.383, 22.079], [0.705, 0.135, 22.064], [7.71, 6.823, 23.599], [6.102, 4.97, 17.553], [9.456, 1.254, 21.779], [2.905, 4.768, 17.895], [2.849, 8.031, 18.5], [9.407, 5.192, 15.329], [0.689, 7.537, 19.82], [4.204, 9.262, 23.536], [4.207, 6.822, 23.602], [9.144, 4.602, 17.986], [5.954, 9.226, 21.583], [4.205, 4.009, 23.548], [9.457, 6.5, 21.777], [4.204, 1.567, 23.593], [9.457, 9.229, 21.581], [5.957, 7.972, 23.169], [4.382, 3.822, 16.838], [5.757, 8.366, 18.554], [2.457, 9.223, 21.582], [7.54, 4.51, 16.164], [9.68, 6.253, 19.1], [4.854, 2.894, 18.732], [5.499, 0.421, 17.128], [0.705, 5.383, 22.078], [9.457, 7.97, 23.164], [0.707, 4.009, 23.55], [0.706, 1.566, 23.595], [4.196, 1.202, 14.081], [2.457, 7.972, 23.17], [2.456, 1.25, 21.777], [9.952, 0.828, 16.698], [4.24, 9.516, 17.845], [9.456, 2.716, 23.177], [5.956, 2.715, 23.175], [6.064, 2.884, 15.907], [2.346, 6.127, 19.224], [7.705, 4.008, 23.551], [4.012, 8.506, 16.04], [2.455, 3.973, 21.594], [9.835, 7.594, 15.036], [0.727, 2.758, 15.167], [4.205, 0.134, 22.063], [0.702, 6.822, 23.599], [5.956, 1.25, 21.781], [1.378, 1.207, 16.345], [0.339, 4.313, 16.571], [7.706, 1.567, 23.597], [6.257, 1.255, 18.878], [0.706, 0.464, 19.932], [0.39, 8.969, 17.208], [7.908, 6.721, 16.13], [0.705, 9.261, 23.535], [6.096, 1.085, 14.887], [7.706, 0.136, 22.064], [4.45, 0.304, 19.703], [0.719, 5.065, 19.983], [7.075, 8.301, 19.864], [2.456, 2.716, 23.173], [4.32, 4.996, 15.205], [7.962, 1.406, 17.744], [6.799, 4.914, 14.316], [3.085, 3.35, 11.491], [1.577, 5.285, 15.265], [3.088, 2.46, 16.295], [0.895, 2.745, 17.923], [2.68, 2.175, 19.394], [7.233, 2.902, 19.663], [9.063, 6.54, 15.414], [8.686, 1.524, 16.457], [8.592, 9.127, 16.452], [2.588, 3.597, 13.968], [9.441, 2.887, 13.342], [8.838, 2.914, 16.018], [1.63, 7.512, 15.777], [8.659, 8.029, 18.716], [2.471, 0.168, 17.865], [3.728, 9.149, 13.536], [9.485, 2.395, 19.326]]}, "run_times": ["melt and quench of 2 cells with the learned potential PET-MAD, 64 runs (164 atoms): 2,073 to 5,187 s each on 4 vCPUs (AMD EPYC, Intel Xeon).", "r²SCAN relaxation, 127 runs (164 atoms): 141 to 1,256 s each on 16 vCPUs (AMD EPYC, Intel Xeon).", "HSE06 single point, 4 runs (164 atoms): 614 to 1,033 s each on 16 vCPUs (Intel Xeon)."]}